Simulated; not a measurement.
{"material": "amorphous Si₇₉Ti₂₁ oxide", "family": "silicate glasses and oxynitrides", "design": {"base": "Si", "second": "Ti", "second_percent": 21, "third": null, "third_percent": 0, "fourth": null, "fourth_percent": 0, "nitrogen": 0}, "nominal_atomic_percent": {"O": 66.67, "Si": 26.33, "Ti": 7.0}, "method": "One cell of this glass, which learned potentials quenched from the melt and DFT then relaxed. One cell's values scatter about the glass's. Springs kept the hot anions from pairing. So fast a quench leaves more disorder than a real glass has, and the composition may really crystallise or unmix. VASP then calculated the cells in r²SCAN+rVV10 at one k-point, without spin. A cell counts as relaxed if no force is over 0.15 eV/Å. A learned potential proposes how the ions follow a strain or a field, and directions in which it slides are pinned. That can leave one cell's modulus a fifth too high. The moduli are Voigt's averages, an upper bound. Neighbours are counted within 1.32 times the cation's usual distance to its three nearest anions, and their means are over the cations. The mean bond length averages each kind of bond's median. The formation energy is from the elements' crystals and molecules, whose runs had their own cutoff and k-meshes, with no correction. The electrons' responses are plain r²SCAN's. The spectrum is of independent electrons on a finer mesh, with the empty bands raised by HSE06's shift. Tauc's line is fitted where α is 30,000 to 200,000 per cm, and no gap is given where it ends well below the cells' lowest transitions. The index is at 633 nm, from ε∞ in a finite field, with that spectrum's dispersion.", "check_against_measurements": {"summary": "Against measurements on dense films and bulk glasses of oxides and oxynitrides, this method's mean error, and its root-mean-square error in a change, were: density 1% low and 5% (45 cases); Young's modulus 18% low and 21% (29 cases); index 1% high and 3% (34 cases); dielectric constant κ 3% low and 37% (76 cases); Tauc gap 13% low and 23% (31 cases, and 1 with no value). Over amorphous materials of all sorts, they were 1% high and 2% for 50 bond lengths, and 1% high and 13% for 53 coordination numbers. No formation energy or thermal conductivity was compared.", "properties": {"density": {"bar": "met", "least_change_taken_as_resolved": "12%"}, "Young's modulus": {"bar": "missed, with an error in a change of 21% (23% among films), against a bar of 11% and 64% for predicting no change", "least_change_taken_as_resolved": "26%"}, "refractive index": {"bar": "missed, with an error in a change of 4.1% among films, against a bar of 3.5% and 19% for predicting no change", "least_change_taken_as_resolved": "7%"}, "dielectric constant κ": {"bar": "missed, with an error in a change of 37% (45% among films), against a bar of 15% and 90% for predicting no change", "least_change_taken_as_resolved": "57%"}, "Tauc gap": {"bar": "missed, with an error in a change of 23%, against a bar of 9% and 39% for predicting no change", "least_change_taken_as_resolved": "26%"}, "mean bond length": {"bar": "missed, with an error in a change of 2.7% among films, against a bar of 2% and 22% for predicting no change", "least_change_taken_as_resolved": "4%"}, "mean coordination number": {"bar": "missed, with an error in a change of 13% (15% among films), against a bar of 10% and 69% for predicting no change", "least_change_taken_as_resolved": "17%"}}}, "atoms_in_the_cell": {"O": 66, "Si": 26, "Ti": 7}, "density_g_per_cm3": 2.452, "youngs_modulus_gpa": 68.872, "mean_coordination": 4.182, "mean_bond_length_angstrom": 1.672, "formation_energy_ev_per_atom": -3.017, "static_dielectric_constant": 4.885, "refractive_index": 1.591, "tauc_gap_ev": 4.812, "bulk_modulus_gpa": 45.302, "shear_modulus_gpa": 27.624, "electronic_dielectric_constant": 2.476, "hse06_gap_between_levels_at_gamma_ev": 4.737, "failures": [], "structure_from_the_learned_potential": {"cubic_cell_side_angstrom": 11.27, "positions_angstrom": {"O": [[2.422, 7.996, 2.324], [1.968, 0.742, 10.483], [6.904, 9.736, 10.265], [9.458, 5.844, 10.596], [0.668, 3.109, 7.409], [6.771, 1.639, 5.079], [10.549, 9.775, 5.543], [8.719, 0.301, 6.153], [0.058, 0.896, 6.17], [4.804, 3.301, 4.995], [7.642, 6.024, 6.77], [9.079, 2.512, 2.19], [7.993, 3.576, 11.058], [5.562, 6.878, 2.29], [2.372, 2.159, 5.537], [0.507, 7.537, 9.085], [3.032, 5.171, 9.823], [9.476, 5.792, 4.866], [1.147, 3.522, 9.928], [2.754, 9.959, 8.886], [10.512, 3.715, 0.46], [7.136, 7.353, 9.059], [0.206, 9.848, 2.634], [9.852, 7.734, 3.146], [2.116, 0.958, 7.803], [1.892, 0.546, 1.761], [10.889, 1.463, 9.181], [10.165, 10.579, 8.059], [4.002, 9.713, 6.557], [2.563, 4.239, 4.009], [7.604, 5.293, 1.814], [6.429, 10.316, 5.656], [0.352, 2.89, 2.699], [11.041, 7.996, 0.827], [11.227, 10.491, 10.528], [5.001, 8.373, 4.506], [4.897, 3.148, 10.137], [1.858, 9.643, 4.516], [4.221, 0.785, 9.308], [3.572, 1.984, 3.146], [5.903, 7.979, 6.905], [9.082, 9.662, 1.612], [1.784, 9.773, 0.639], [7.308, 7.546, 0.395], [4.332, 1.293, 0.714], [7.286, 4.262, 4.848], [9.215, 8.473, 10.058], [3.053, 7.76, 10.664], [0.239, 5.704, 3.116], [11.006, 1.104, 0.805], [3.853, 10.66, 2.651], [0.342, 7.449, 5.072], [7.159, 6.908, 4.355], [6.342, 2.94, 2.779], [8.066, 11.117, 3.673], [5.625, 5.59, 0.012], [8.825, 0.234, 10.221], [1.369, 9.124, 6.895], [7.187, 11.21, 1.179], [2.254, 4.231, 1.059], [3.141, 7.551, 7.899], [1.049, 6.096, 10.996], [5.517, 5.573, 8.262], [6.468, 1.145, 10.383], [9.934, 3.832, 9.119], [6.82, 9.063, 2.792]], "Si": [[10.201, 11.036, 6.502], [10.256, 0.01, 9.52], [7.617, 8.287, 10.259], [0.984, 0.043, 0.335], [5.354, 9.126, 5.904], [2.705, 0.284, 9.134], [2.846, 9.111, 7.513], [10.371, 8.853, 2.098], [4.934, 1.567, 10.506], [6.122, 7.805, 3.495], [7.387, 11.185, 10.832], [0.698, 8.991, 5.442], [6.546, 6.333, 1.125], [10.577, 2.457, 1.53], [7.885, 5.731, 5.188], [3.336, 2.881, 4.461], [6.306, 3.035, 4.42], [0.019, 2.975, 8.892], [9.418, 4.227, 10.61], [6.534, 6.74, 7.707], [3.49, 0.838, 2.02], [7.473, 0.19, 5.141], [1.794, 4.644, 10.858], [7.774, 10.262, 2.345], [10.607, 6.652, 4.082], [1.306, 1.779, 6.686]], "Ti": [[1.363, 4.361, 2.7], [1.777, 7.972, 0.704], [2.157, 9.838, 2.748], [10.524, 7.291, 10.388], [4.908, 4.88, 9.822], [2.237, 6.946, 9.34], [7.663, 3.481, 1.632]]}}, "structure_relaxed_by_dft": {"cubic_cell_side_angstrom": 11.283, "positions_angstrom": {"O": [[2.414, 8.017, 2.319], [1.924, 0.744, 10.494], [6.899, 9.715, 10.294], [9.49, 5.852, 10.65], [0.604, 3.072, 7.403], [6.82, 1.654, 5.09], [10.555, 9.725, 5.568], [8.745, 0.268, 6.157], [0.071, 0.843, 6.146], [4.808, 3.281, 5.003], [7.638, 6.039, 6.748], [9.1, 2.543, 2.235], [8.012, 3.58, 11.104], [5.536, 6.893, 2.294], [2.356, 2.179, 5.55], [0.568, 7.626, 9.176], [3.04, 5.168, 9.825], [9.473, 5.805, 4.828], [1.142, 3.527, 9.915], [2.743, 9.973, 8.909], [10.541, 3.718, 0.483], [7.198, 7.348, 9.054], [0.212, 9.982, 2.513], [9.964, 7.818, 3.19], [2.09, 0.951, 7.814], [1.904, 0.555, 1.751], [10.873, 1.458, 9.222], [10.202, 10.577, 8.073], [4.017, 9.751, 6.576], [2.571, 4.262, 4.013], [7.578, 5.288, 1.841], [6.437, 10.344, 5.652], [0.379, 2.901, 2.725], [11.084, 8.009, 0.836], [11.208, 10.496, 10.579], [5.0, 8.395, 4.523], [4.923, 3.154, 10.116], [1.798, 9.593, 4.467], [4.188, 0.8, 9.322], [3.554, 1.994, 3.152], [5.928, 8.021, 6.927], [9.07, 9.637, 1.611], [1.822, 9.791, 0.609], [7.306, 7.517, 0.392], [4.335, 1.331, 0.706], [7.275, 4.287, 4.815], [9.236, 8.483, 10.112], [3.103, 7.738, 10.674], [0.238, 5.714, 3.095], [11.004, 1.111, 0.839], [3.857, 10.689, 2.64], [0.358, 7.386, 5.144], [7.166, 6.941, 4.335], [6.334, 2.912, 2.783], [8.079, 11.118, 3.673], [5.601, 5.578, 0.02], [8.814, 0.207, 10.212], [1.397, 9.135, 6.894], [7.21, 11.233, 1.174], [2.267, 4.212, 1.043], [3.179, 7.578, 7.909], [1.056, 6.088, 11.008], [5.511, 5.615, 8.268], [6.457, 1.112, 10.373], [9.935, 3.84, 9.155], [6.791, 9.085, 2.772]], "Si": [[10.223, 11.008, 6.507], [10.258, 11.275, 9.541], [7.634, 8.272, 10.283], [0.962, 0.042, 0.36], [5.366, 9.155, 5.918], [2.675, 0.288, 9.154], [2.866, 9.139, 7.53], [10.412, 8.907, 2.081], [4.937, 1.574, 10.502], [6.107, 7.829, 3.492], [7.381, 11.175, 10.836], [0.695, 8.946, 5.464], [6.524, 6.325, 1.136], [10.598, 2.47, 1.567], [7.883, 5.754, 5.164], [3.327, 2.892, 4.469], [6.313, 3.033, 4.423], [11.276, 2.963, 8.907], [9.438, 4.235, 10.654], [6.553, 6.763, 7.708], [3.496, 0.863, 2.011], [7.498, 0.191, 5.144], [1.797, 4.64, 10.858], [7.775, 10.269, 2.342], [10.642, 6.655, 4.089], [1.285, 1.762, 6.685]], "Ti": [[1.381, 4.379, 2.689], [1.81, 7.999, 0.679], [2.16, 9.867, 2.725], [10.552, 7.309, 10.43], [4.912, 4.89, 9.817], [2.269, 6.957, 9.334], [7.667, 3.477, 1.663]]}}, "run_times": ["melt and quench on the learned potential PET-MAD-S 1.6 (with VASP's single points, to correct its pressure), 5 runs (99 to 102 atoms): 6,214 to 8,529 s each on 4 vCPUs (AMD EPYC).", "r²SCAN+rVV10 relaxation in VASP, 6 runs (99 to 102 atoms): 261 to 1,755 s each on 16 vCPUs (AMD EPYC, Intel Xeon).", "r²SCAN response to a field in VASP, 4 runs (99 to 102 atoms): 995 to 1,999 s each on 16 vCPUs (AMD EPYC, Intel Xeon).", "r²SCAN response to a field in VASP (again, by damped steps, as the Born charges had missed their sum rule), 3 runs (99 to 102 atoms): 1,167 to 2,003 s each on 16 vCPUs (AMD EPYC, Intel Xeon).", "r²SCAN+rVV10 force constants in VASP, 4 runs (99 to 102 atoms): 426 to 1,009 s each on 16 vCPUs (AMD EPYC, Intel Xeon).", "r²SCAN+rVV10 elastic constants in VASP, 6 runs (99 to 102 atoms): 808 to 1,537 s each on 16 vCPUs (AMD EPYC, Intel Xeon).", "HSE06 levels in VASP, 4 runs (99 to 102 atoms): 139 to 212 s each on 16 vCPUs (AMD EPYC, Intel Xeon).", "r²SCAN optical spectrum in VASP, 4 runs (99 to 102 atoms): 468 to 891 s each on 16 vCPUs (AMD EPYC, Intel Xeon).", "r²SCAN response to a field in VASP (again, by damped steps, as the Born charges had missed their sum rule), with no result: 2,226 s on 16 vCPUs (AMD EPYC).", "melt and quench on the learned potential PET-MAD-S 1.6 (99 atoms): 4,673 s on 4 vCPUs (AMD EPYC)."]}